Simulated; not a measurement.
{"fragment": "CHOH", "formula": "CH2O", "covered_by": "(CH3)3CN*, 5 in the cell, or 2.9 a nm²", "face": "Mo(110)", "about": "Part of a network of reactions for the thermal atomic layer deposition of Mo on itself. The slab was cut from the crystal at rev-vdW-DF2's lattice (a = 3.149 Å), and is 6.7 Å thick, with its lowest 50% of atoms held. In rev-vdW-DF2's tests of this slab with Cl, CO and an adatom, a finer k-mesh than the energies' moved an energy of adsorption by up to 0.03 eV (1.5%), a wider cell (where the site was the same) by 0.02 eV (0.8%), and more held layers by 0.02 eV (0.9%), where the percentages are of those energies' mean size. ", "method": "Plane-wave PAW DFT in our DFT code. rev-vdW-DF2 made the structures and vibrations, from starts that learned potentials proposed, and r²SCAN+rVV10, optB88-vdW and RPBE are single points on those structures. optB88-vdW is close kin to rev-vdW-DF2, so their agreement shows little. RPBE has no dispersion, so it binds large fragments too weakly, to the slab and to each other. A star marks what is adsorbed. Energies are electronic, with no zero-point energy unless they say so. PET-MAD ran with D3 dispersion. The slab is Mo100, with its lowest 50 atoms held, in a cell of 1.75 nm² by 25 Å, with a dipole correction. Its k-mesh is 2×2 shifted for structures and 3×3 for energies, which are extrapolated from a Gaussian smearing of 0.2 eV. Each energy had a search for lower electronic states. rev-vdW-DF2's also tested for a magnet, and the other methods have spin only where it found one. In a bond or a structure the slab's atoms are marked (s) and the layer's (l), and z is from the slab's highest atom under the layer alone. Atoms count as bonded within 1.22 times the sum of their covalent radii plus 0.1 Å, and hollows of different stacking aren't told apart. Wavenumbers are with the slab held still, so by the reduced mass the stretch of a bond to one of its atoms is too low, by up to about half where that atom is much the lighter. The layer is held still too, so the stretch of a heavy atom's bond to one of its light atoms can be several times too low. The layer's copies are spectators, and whatever the equation names is added to them. Every structure has that same count, which stay whole on the slab but are arranged anew, and its energy is taken against the layer alone, as its own search arranged it, which needn't be the lowest way. What is added can squeeze the spectators into the rest of a small cell, which can cost more than on a wide face at this coverage. Only a metal atom that is added, bare or in a complex, may bond to spectators, and not if one of its ligands is their like. Any other bond to one counts as another species, and so as another step. Whether such a layer would form, or last at a process's temperature, isn't tested here.", "the_layer_alone_in_rev-vdW-DF2": {"copies_by_their_bonds": {"N to 3 Mo": 5}}, "known_errors": ["Against 9 binding energies of H, O and small molecules on Ru, Rh and Ir, derived from measurements, the mean absolute error was 0.33 eV (29% of the mean size) in rev-vdW-DF2, 0.49 (43%) in r²SCAN+rVV10, 0.33 (29%) in optB88-vdW and 0.29 (25%) in RPBE. In rev-vdW-DF2, all of them were too strong. RPBE's error is mostly that of NH₃ and two alkanes, which it binds too weakly or not at all. In rev-vdW-DF2, 7 differences between them of over 0.2 eV (0.61 on average) were 25% off, and 100% had the right sign. So rev-vdW-DF2 missed our pass mark (0.2 eV and 25%, with differences under 50% off and 85% right in sign). Trends between faces are barely tested. No measured case had a halogen, a precursor or a large ligand, or was on Mo or a compound.", "That check is of clean faces. Among spectators only two values were checked, water's binding among O on Ru and CO's barrier to burning among O on Rh (with 0.44 of a layer, against the measured 0.5), and the mean absolute error was 0.18 eV (20% of the mean size) in rev-vdW-DF2, 0.33 (37%) in r²SCAN+rVV10, 0.18 (21%) in optB88-vdW and 0.27 (30%) in RPBE. These are too few for a pass.", "A lower arrangement may exist. A fragment that is no step's reactant has seldom had such a start.", "Of 161 random states and tops on covered faces, a search twice as long from another seed found one lower by over 0.1 eV for 29 (18%), by 1.12 eV at most, and only a higher one for 25. It found one for 1 of the 2 that had none.", "In 14 random cases with no spin in the narrower cells, VASP's r²SCAN+rVV10 gave the saddles' heights over their two ends within 0.008 eV of this program's on average (1.0% of their mean size), and 0.04 eV at worst."], "search": "The learned potential PET-MAD relaxed 73 starts, and then 32 changes to the lowest. Some were set aside, as it bonded to a spectator (4 starts); it broke up (4 starts). Another learned potential relaxed the lowest again. DFT relaxed 4 of the proposed structures.", "reaction": "CH4(g) + H2O(g) → CHOH* + 2 H2(g)", "its_energy_eV": {"covered": {"rev-vdW-DF2": 1.18, "r²SCAN+rVV10": 1.24, "optB88-vdW": 1.18, "RPBE": 2.2, "range": "1.02 eV, 70% of their mean size (0.06 eV without RPBE)", "signs": "agree"}, "clean": {"rev-vdW-DF2": 0.97, "r²SCAN+rVV10": 1.02, "optB88-vdW": 0.99, "RPBE": 1.75}}, "rise_from_the_clean_face_eV": {"rev-vdW-DF2": 0.21, "r²SCAN+rVV10": 0.22, "optB88-vdW": 0.19, "RPBE": 0.45, "range": "0.26 eV, 97% of their mean size (0.03 eV without RPBE)", "signs": "agree"}, "in_rev-vdW-DF2": {"bonded": "C to 3 Mo; H to 1 Mo; O to 1 Mo", "bonded_on_the_clean_face": "C to 3 Mo; H to 1 Mo; O to 1 Mo", "bonds_to_the_slab_Å": {"C1–Mo(s)": [2.14, 2.25, 2.26], "H2–Mo(s)": [2.1], "O3–Mo(s)": [2.42]}, "own_bonds_Å": {"C1–H2": 1.14, "C1–O3": 1.46, "O3–H4": 0.98}, "bader_charge_e": -0.8, "bader_charges_e": {"C1": -0.3, "H2": -0.03, "O3": -1.03, "H4": 0.56}, "work_function_eV": {"the_layer_alone": 3.5, "with_it": 3.48}, "wavenumbers_cm-1": "104 179 232 380 477 485 648 824 1129 1262 2517 3518", "to_the_nearest_spectators_Å": ["H4–H(l) 1.95", "H2–H(l) 1.99", "H2–H(l) 2.38"], "structure_Å": "C1 0.00 0.00 1.37; H2 0.03 -1.05 1.80; O3 -0.89 0.72 2.27; H4 -0.48 1.60 2.41; Mo(s) -0.56 -1.59 -0.13; Mo(s) -1.45 0.96 -0.07; Mo(s) 1.35 0.88 -0.05; H(l) 0.04 3.39 2.98; H(l) 1.01 -1.51 3.47; H(l) -1.80 -2.13 2.88"}, "notes": ["Some of the clean face's values are from a cell of another width."], "doubts": ["Some of these results are doubtful; see the notes after them."], "notes_on_the_results": {"doubts": ["In rev-vdW-DF2 1 of 5 starts of CHOH* on the clean face didn't stay as they were. The lowest of those became COH* + H*, 0.67 eV below the given state, which may be short-lived."]}, "run_times": ["a search for a fragment's layers with the learned potential PET-MAD (226 atoms): 4,236 s on 16 vCPUs (AMD EPYC).", "anneals by molecular dynamics, and relaxations with a learned potential, and not DFT (170 atoms): 142 s on one shared H100.", "relaxations with a learned potential, and not DFT, 2 runs (170 to 174 atoms): 2 s each on one shared H100.", "rev-vdW-DF2 relaxation of a slab in our DFT code, 8 runs (170 to 174 atoms): 277 to 2,298 s each on 16 vCPUs (AMD EPYC, Intel Xeon).", "a run of our DFT code that needed more memory, 2 runs (170 to 174 atoms): 297 to 310 s each on 16 vCPUs (AMD EPYC).", "rev-vdW-DF2 single point on a slab in our DFT code, with a search for lower electronic states, 2 runs (170 to 174 atoms): 303 to 493 s each on 32 vCPUs (AMD EPYC, Intel Xeon).", "a search for a fragment's poses with the learned potential PET-MAD (104 atoms): 204 s on 16 vCPUs (Intel Xeon).", "a search for a fragment's poses among spectators with the learned potential PET-MAD (174 atoms): 1,104 s on 16 vCPUs (Intel Xeon).", "r²SCAN+rVV10 single point on a slab in our DFT code, with a search for lower electronic states, 2 runs (170 to 174 atoms): 332 to 345 s each on 16 vCPUs (AMD EPYC).", "optB88-vdW single point on a slab in our DFT code, with a search for lower electronic states, 2 runs (170 to 174 atoms): 108 to 325 s each on 16 vCPUs (AMD EPYC, Intel Xeon).", "RPBE single point on a slab in our DFT code, with a search for lower electronic states, 2 runs (170 to 174 atoms): 95 to 112 s each on 16 vCPUs (AMD EPYC, Intel Xeon).", "rev-vdW-DF2 single point on a slab in our DFT code, with a search for lower electronic states (170 atoms): 82 s on 16 vCPUs (AMD EPYC).", "rev-vdW-DF2 force constants of an adsorbate by finite differences in our DFT code (174 atoms): 2,879 s on 16 vCPUs (Intel Xeon)."]}